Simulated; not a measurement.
{"formula": "MgAu2Zn2Ga2", "space_group": "C2/m", "property": "Mössbauer parameters", "of": {"nucleus": "197Au"}, "method": {"name": "r²SCAN", "program": "dft", "known_error": "Those of linear gold(I) were 11 to 38% too small, and those of square-planar gold(III) up to 1.9 mm/s off, most of all where the measured one is near zero."}, "notes": ["Spin–orbit coupling is left out, which can move the gradients at and beside Au. In our tests it moved some heavy elements' by next to nothing, and Bi's in Bi₂Se₃ by over half.", "The line was fitted to shifts from −1.47 to +2.45 mm/s, so one outside that range may be further off."], "values": {"sites": {"Au": {"isomer_shift_mm_per_s": null, "quadrupole_splitting_mm_per_s": 1.02, "Vzz_1e21_V_per_m2": 9.6, "asymmetry": 0.01, "Vzz_axis": "towards a neighbouring Zn"}}}, "structure": {"cell": {"a": 7.596, "b": 4.389, "c": 7.646, "beta": 108.96}, "sites": [["Mg", "2a", 0, 0, 0], ["Au", "4i", 0.2545, 0, 0.7615], ["Zn", "4i", 0.1325, 0, 0.4], ["Ga", "4i", 0.3984, 0, 0.1966]], "relaxed_in": "r²SCAN", "starting_structure": "a calculated one from the Alexandria database"}, "ground_state": {"method": "r²SCAN", "program": "dft", "energy_above_hull_meV_per_atom": 66, "magnetic_order": "none"}, "notes_on_the_results": {"notes": ["The parameters are for atoms at rest. Velocities are for the γ ray of 77.3 keV. The splitting has the sign of eQVzz, for the ground level's tabulated quadrupole moment Q of +547 mb (Stone, IAEA, INDC(NDS)-0833, 2021).", "At Au the isomer shift comes out as +3.86 mm/s.", "By Löwdin's projections in the DFT code, Au's d orbitals hold 9.63 electrons, and dxy + dx²−y² − (dxz + dyz)/2 − dz² is −0.04, with z along the axis of Vzz. These counts move charge from anions to cations, so they compare only between sites with like neighbours, and to about 0.03 electron. A positive imbalance makes Vzz more positive, but uneven p orbitals, which aren't counted, often outweigh it.", "The isomer shift is against a source in Pt, from the density at the nucleus by a straight line that is fitted to the measured shifts of 12 sites. It misses those by nearly a fifth of their range, so the shift isn't given as a value.", "The remaining notes are on the crystal's structure and ground state.", "The crystal's structure is within 0.1 Å of space group R-3m."]}, "run_times": {"this_property": ["r²SCAN single point with electric field gradients (7 atoms, 3,610 k-points): 30 s on 16 vCPUs (Intel Xeon).", "r²SCAN single point with electric field gradients on a coarser k-mesh as a check (7 atoms, 1,536 k-points): 39 s on 4 vCPUs (Intel Xeon).", "r²SCAN single point (7 atoms, 726 k-points): 36 s on 4 vCPUs (AMD EPYC).", "Together these used 13 vCPU-minutes."]}}